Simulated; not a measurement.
{"formula": "Cr2SnGeO8", "space_group": "C2/m", "property": "band gap and magnetic moments under pressure", "method": {"name": "r²SCAN+U (U = 1 eV on Cr), from cells of slightly less and more volume with the shape and atoms relaxed, at 0 K", "program": "dft", "known_error": "In our tests of r²SCAN on nine mostly stiff crystals without moments, the gap's dE/d ln V was on average 1.0 eV from the measured one and its dE/dP 7 meV per GPa, though a soft crystal's error per GPa can be many times that, and those tests say nothing of a magnet's slopes."}, "notes": ["The slopes leave out spin–orbit coupling, which can change them.", "The remaining notes are on the crystal's structure and ground state.", "r²SCAN+U can choose the wrong magnetic order, or give one to a crystal that really has none.", "With a U, an order of the d orbitals can distort a crystal far more than it really does."], "caution": "Some of these results are doubtful; see the notes after them.", "structure": {"cell": {"a": 6.426, "b": 6.365, "c": 5.957, "beta": 91.42}, "sites": [["Cr", "4i", 0.4983, 0, 0.7432], ["Sn", "2a", 0, 0, 0], ["Ge", "2c", 0, 0, 0.5], ["O", "4i", 0.3057, 0, 0.5053], ["O", "4i", 0.3175, 0, 0.0054], ["O", "8j", 0.0008, 0.1981, 0.7323]], "relaxed_in": "r²SCAN+U (U = 1 eV on Cr)", "starting_structure": "a calculated one from the Alexandria database"}, "values": {"gap_slope_with_pressure_meV_per_GPa": null, "gap_slope_with_log_volume_eV": null, "least_direct_gap_slope_with_log_volume_eV": -1.1, "log_moment_slope_with_log_volume": 1.41, "hydrostatic_bulk_modulus_GPa": 214}, "ground_state": {"method": "r²SCAN+U", "program": "dft", "energy_above_hull_meV_per_atom": 65, "band_gap_eV": 0.18, "band_gap_with_spin_orbit_eV": 0.18, "magnetic_order": "ferromagnetic"}, "notes_on_the_results": {"notes": ["With 1% less and more volume (steps of 0.01 in ln V), and the shape and atoms relaxed, in the same magnetic order, the pressure changes by +2.21 and −2.07 GPa, which is a bulk modulus of 214 GPa. Each 1% of volume changes a by 0.44%, b by 0.40% and c by 0.16%, and the angles too.", "The r²SCAN+U gap changes by +15 meV when squeezed and by −11 meV when stretched. Those make no single slope. The squeezed side alone gives a dE/d ln V of −1.52 eV and the stretched side −1.06, and neither counts as a result.", "The least direct gap changes by +13 meV when squeezed and by −9 meV when stretched, so its dE/d ln V is −1.10 eV and its dE/dP is 5.1 meV per GPa.", "The integral of the spin density's size, which is 0.43 μB per atom, changes by −1.37% when squeezed and by +1.44% when stretched, so d ln m/d ln V is 1.41. The net moment doesn't change.", "The remaining notes are on the crystal's structure and ground state.", "The crystal's relaxation began in space group Cmmm with 12 atoms in the primitive cell, and didn't keep that symmetry.", "The gap depends on the magnetic order: on the k-points of the final runs in r²SCAN+U, an order with opposed spins at +4.6 meV per Cr has a gap about 0.3 eV wider than the given order's.", "In our tests on oxides of tetravalent or pentavalent Cr, so narrow a gap in r²SCAN with a U was typically a quarter of HSE06's. So it may be several times too narrow, though the only one that we could set against measurement was too wide."]}, "run_times": {"this_property": ["r²SCAN+U relaxation in a fixed cell, 7 runs (12 atoms, 320 k-points, spin-polarised): from 10 s (1 step) to 25 s (5 steps) on 16 vCPUs, summing to 2.3 min.", "r²SCAN+U single point with band energies, 3 runs (12 atoms, 320 k-points, spin-polarised): from 25 s (bands at 291 k-points) to 56 s (bands at 245 k-points) on 16 vCPUs (Intel Xeon), summing to 1.9 min.", "Together these used 67 vCPU-minutes."]}}